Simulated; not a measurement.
{"formula": "SCl2", "space_group": "P2_12_12_1", "property": "spin–orbit splittings at the band edges", "method": {"name": "r²SCAN with spin–orbit coupling", "program": "dft", "known_error": "In our tests on 11 semiconductors with no atom heavier than tellurium, r²SCAN's split-off energies were typically 5% under the measured ones (in Carrier and Wei, arXiv:cond-mat/0403409), while its gaps are usually too narrow, and its spin splittings have had only one test against measurement (Sakano et al., arXiv:1205.3005)."}, "notes": ["The bands, and so the gap, were made self-consistent with spin–orbit coupling, with no atom moved.", "Coordinates of k are in the reciprocal axes of the conventional cell.", "The remaining notes are on the crystal's structure and ground state.", "In a crystal of molecules, the gap in r²SCAN+rVV10 was typically 35 to 45% narrower than by G₀W₀ in our tests."], "structure": {"cell": {"a": 3.936, "b": 9.079, "c": 16.91}, "sites": [["S", "4a", 0.129, 0.2088, 0.3553], ["S", "4a", 0.2343, 0.3031, 0.8096], ["Cl", "4a", 0.0289, 0.2974, 0.921], ["Cl", "4a", 0.0229, 0.5199, 0.0917], ["Cl", "4a", 0.0587, 0.4983, 0.7669], ["Cl", "4a", 0.0686, 0.8646, 0.0733]], "relaxed_in": "r²SCAN+rVV10", "starting_structure": "a measured one from the Crystallography Open Database"}, "values": {"r²SCAN_gap_without_the_coupling_eV": 2.26, "r²SCAN_gap_with_the_coupling_eV": 2.26, "valence_top_at": "zone-boundary point k = (0.5, 0.5, 0)", "conduction_bottom_at": "Γ", "valence_spin_splitting_meV": 0, "conduction_spin_splitting_meV": 0, "conduction_spin_splitting_coefficient_α_eV_Å": "under 0.05"}, "ground_state": {"method": "r²SCAN+rVV10", "program": "dft", "energy_above_hull_meV_per_atom": 61, "magnetic_order": "none"}, "notes_on_the_results": {"notes": ["Without the coupling, the conduction edge at Γ has three levels within 49 meV. With it, the second pair of levels there lies 36 meV higher than the first, and the third 50 meV higher. The closest fit to one threefold level has a split-off energy of 2.3 meV. That doesn't count as a value, since unrelated levels can fit so small an energy by chance.", "Without the coupling, the valence edge isn't a threefold level that lies clear of the other bands, so it gets no split-off energy.", "Spins at the valence edge: the band's two branches lie within 1 meV of each other. At the zone-boundary point k = (0.5, 0.5, 0) the level is fourfold, or nearly, so no one linear coefficient describes it.", "Spins at the conduction edge: the band's two branches lie within 1 meV of each other. Near Γ they have no splitting that is linear in k, or one with a coefficient under 0.05 eV Å. The fit gives about 0.015, which is too small to be resolved here.", "The remaining notes are on the crystal's structure and ground state.", "Its volume ends 6% smaller than in the measured structure from which it began. The calculation leaves out thermal and zero-point expansion."]}, "run_times": {"this_property": ["r²SCAN single point (24 atoms, 16 k-points): 17 s on 4 vCPUs (Intel Xeon).", "r²SCAN single point (24 atoms, 72 k-points): 12 s on 16 vCPUs (Intel Xeon).", "r²SCAN single point with band energies, 2 runs (24 atoms, 16 k-points): 13 s (bands at 25 k-points) and 18 s (bands at 43 k-points) on 16 vCPUs.", "r²SCAN+SOC single point with band energies (24 atoms, 16 k-points, with a search for the band edges over many further k-points): 4.1 min on 16 vCPUs (Intel Xeon).", "Together these used 78 vCPU-minutes."]}}